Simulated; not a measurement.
{"formula": "P2Se2O9", "space_group": "Cc", "property": "second-order optical susceptibility", "method": {"name": "r²SCAN perturbation theory to third order, for the electrons at low frequency with the ions held", "program": "The DFT code, with our own scripts for the figures over directions", "known_error": "In our tests on 17 crystals with gaps over 1.5 eV in r²SCAN, a main entry was typically 15% from the one measured with infrared light and at worst 3 times it, in NaNO₂, and small entries were far rougher."}, "notes": ["The response has local fields but no excitons, and keeps r²SCAN's own gap, which is about 3.4 eV on its k-mesh, though a mesh can miss the band edges.", "d is half of χ⁽²⁾, in Voigt's notation with x along a, y along b and z normal to both. Symmetry, and Kleinman's at low frequency, gives the entries that aren't listed, and all change sign in the inverted crystal.", "A powder's d is Kurtz and Perry's root mean square over orientations, which ignores phase matching. The largest d is a size, without its sign.", "Miller's ratio is the powder's d over the cube of the mean linear susceptibility.", "The remaining notes are on the crystal's structure and ground state.", "The gap in r²SCAN is typically 20 to 30% too narrow, by our tests."], "structure": {"cell": {"a": 5.175, "b": 13.237, "c": 9.312, "beta": 103.19}, "sites": [["P", "4a", 0, 0.0973, 0], ["P", "4a", 0.066, 0.1876, 0.5842], ["Se", "4a", 0.0278, 0.4627, 0.0449], ["Se", "4a", 0.2495, 0.1985, 0.2936], ["O", "4a", 0.01, 0.204, 0.9454], ["O", "4a", 0.0151, 0.1863, 0.4085], ["O", "4a", 0.0384, 0.2922, 0.6418], ["O", "4a", 0.0669, 0.0952, 0.1736], ["O", "4a", 0.1979, 0.027, 0.947], ["O", "4a", 0.2181, 0.4466, 0.4419], ["O", "4a", 0.3513, 0.1473, 0.6399], ["O", "4a", 0.3644, 0.3861, 0.1244], ["O", "4a", 0.4888, 0.1071, 0.3776]], "relaxed_in": "r²SCAN", "starting_structure": "a guess, made by putting other elements into another crystal's structure, and relaxing or resizing it with learned potentials"}, "values": {"powder_d_pm_per_V": 3.62, "largest_d_with_pump_and_harmonic_polarised_alike_pm_per_V": 5.69, "light_polarised_for_that_d": "at θ = 25° from z and φ = 180° from x", "d_pm_per_V": {"d33": -4.7, "d11": 2.76, "d12": 2.75, "d13": 1.47, "d31": -0.92, "d32": -0.8}, "refractive_indices_for_light_polarised": {"at θ = 7° from z and φ = 0° from x": 1.916, "along b": 1.982, "at θ = 83° from z and φ = 180° from x": 2.076}, "miller_ratio_pm_per_V": 0.138}, "ground_state": {"method": "r²SCAN", "program": "dft", "energy_above_hull_meV_per_atom": 36, "magnetic_order": "none"}, "run_times": {"this_property": ["r²SCAN DFPT Raman tensors and χ⁽²⁾ with their ground state (26 atoms, 18 k-points, 48-point k-mesh for the density and further k-points of its own for the field's response): 1.8 min on 16 vCPUs (Intel Xeon)."]}}